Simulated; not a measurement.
{"formula": "Ba2Au2P", "space_group": "C2/m", "property": "Bader charges", "method": {"name": "r²SCAN+rVV10, with Bader's analysis of the density", "program": "our DFT code", "known_error": "In our tests on over 100 crystals, our DFT code's and VASP's mean charges of an element differed by 0.01 e in the median, and by about 0.3 e at most, in perchlorates, where our DFT code's match a calculation with all the electrons."}, "notes": ["Sites are numbered by element in the order of the structure's list, and are given only where an element's atoms differ by 0.05 e or more.", "A Bader charge is not an oxidation state: in a salt it's usually smaller, and in an alloy it also counts how the atoms share the space.", "Our own script averages the atoms' charges, and gives any maximum of the density on a bond between two like atoms of a non-metal or metalloid to those atoms.", "Electrons between the atoms, as in an electride, count as an atom's unless the density has a maximum there.", "The values leave out spin–orbit coupling."], "values": {"mean_charges_e": {"Ba": 1.33, "Au": -0.83, "P": -0.99}, "charges_of_unlike_sites_e": {"Ba1": 1.35, "Ba2": 1.3, "Au1": -0.65, "Au2": -1.01}, "mean_basin_volumes_Å3": {"Ba": 27.3, "Au": 31.7, "P": 27.4}}, "structure": {"cell": {"a": 11.936, "b": 4.374, "c": 12.591, "beta": 117.74}, "sites": [["Ba", "4i", 0.066, 0, 0.3645], ["Ba", "4i", 0.1983, 0, 0.1179], ["Au", "4i", 0.3727, 0, 0.41], ["Au", "4i", 0.4757, 0, 0.1073], ["P", "4i", 0.2338, 0, 0.6689]], "relaxed_in": "r²SCAN+rVV10", "starting_structure": "a calculated one from the Alexandria database"}, "ground_state": {"method": "r²SCAN+rVV10", "program": "our DFT code", "energy_above_hull_meV_per_atom": 87, "magnetic_order": "none"}, "run_times": {"this_property": ["Our DFT code, r²SCAN+rVV10 single point with Bader charges (10 atoms, 400 k-points): 19 s on 16 vCPUs (AMD EPYC)."]}}